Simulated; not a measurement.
{"formula": "Rb4MnBr6", "space_group": "R-3c", "property": "electronic permittivity and Born charges", "method": {"name": "HSE06 perturbation theory, with the ions held, on the structure from r²SCAN+U+rVV10 (U = 1.7 eV on Mn), in its magnetic order", "program": "dft", "known_error": "In our tests of HSE06 on 15 magnetic insulators, beside four in which it gave no value or didn't finish, the electronic permittivity was typically 6% from the measured one, and no crystal's mean error was much over 10%, except in two compounds of Eu, whose values were 20 and 51% too high."}, "notes": ["The indices and the reflectance, at normal incidence, hold well below the gap and above the vibrations, and the polarisability is by Clausius and Mossotti's relation. A single permittivity is a mean over directions, and the single index and the reflectance follow from the mean electronic permittivity. The principal indices are listed lowest first, and the birefringence is their spread.", "Tensors have x along a and y in the plane of a and b, and a Born tensor is that of the atom at its site's listed position, with a row for each direction of the field. An element's sites are numbered in the structure's order.", "The structure's stability wasn't tested in HSE06.", "The remaining notes are on the crystal's structure and ground state.", "In our tests on five chlorides and bromides, the gap in r²SCAN with a U was up to 1.5 eV too narrow.", "r²SCAN+U+rVV10 can choose the wrong magnetic order, or give one to a crystal that really has none."], "caution": "The crystal's structure or ground state is in some doubt; see the notes after the results.", "structure": {"cell": {"a": 12.842, "c": 16.158}, "sites": [["Rb", "6a", 0, 0, 0.25], ["Rb", "18e", 0.3738, 0, 0.25], ["Mn", "6b", 0, 0, 0], ["Br", "36f", 0.028, 0.1865, 0.4024]], "relaxed_in": "r²SCAN+U+rVV10 (U = 1.7 eV on Mn)", "starting_structure": "a calculated one from the Materials Cloud three-dimensional crystals database, as copied in the data set Massive Atomic Diversity"}, "values": {"electronic_permittivity": 2.76, "refractive_index": 1.66, "principal_refractive_indices": [1.662, 1.662, 1.663], "birefringence": 0.002, "reflectance_below_the_gap": 0.062, "electronic_polarisability_Å3_per_formula_unit": 34.0, "electronic_permittivity_tensor": [[2.76, 0, 0], [0, 2.76, 0], [0, 0, 2.77]], "born_charges_e": [{"site": "Rb1", "mean": 1.16, "tensor": [[0.94, 0, 0], [0, 0.94, 0], [0, 0, 1.59]]}, {"site": "Rb2", "mean": 1.23, "tensor": [[1.18, 0, 0], [0, 1.37, 0.18], [0, 0.17, 1.14]]}, {"site": "Mn", "mean": 2.28, "tensor": [[2.28, 0.05, 0], [-0.05, 2.28, 0], [0, 0, 2.29]]}, {"site": "Br", "mean": -1.19, "tensor": [[-1.04, 0.16, -0.13], [0.13, -1.3, 0.25], [-0.11, 0.23, -1.22]]}]}, "ground_state": {"method": "r²SCAN+U+rVV10", "program": "dft", "energy_above_hull_meV_per_atom": 0, "magnetic_order": "antiferromagnetic", "kind_of_order_is_decided_in_this_method": false}, "notes_on_the_results": {"notes": ["The remaining notes are on the crystal's structure and ground state.", "The magnetic order is undecided, since the lowest states are too close to rank with confidence. The spins lie 7.9 Å or more apart and hardly couple, so they would be paramagnetic at all but the lowest temperatures.", "The gap depends on the order: in r²SCAN+U+rVV10 and on the same k-points, another state, with a net moment of 5.0 μB per formula unit, has a gap that is 0.18 eV narrower."]}, "run_times": {"this_property": ["HSE06 single point (22 atoms, 4 k-points, spin-polarised): 17 s on 16 vCPUs (AMD EPYC).", "HSE06 DFPT permittivity and Born charges with their ground state (22 atoms, 4 k-points, further k-points of its own for the field's response, spin-polarised): 3.6 min on 32 vCPUs (AMD EPYC).", "Together these used 2.0 vCPU-hours."]}}